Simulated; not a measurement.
{"formula": "RbCr5Se8", "space_group": "C2/m", "property": "lattice thermal conductivity", "of": {"temperature_K": 300}, "method": {"name": "the phonons' Boltzmann equation with three-phonon, four-phonon and isotope scattering but none by spins, and wave-like tunnelling between branches, on forces from r²SCAN", "program": "The DFT code, phono3py 4.13 and FourPhonon 1.3, with our own scripts for the force constants", "known_error": "In our test of r²SCAN near 300 K on 44 crystals that are bonded in three dimensions, it lay typically 13% above single crystals' measured values and 50% above polycrystals', and one in ten was off by a factor of 2. None of those was a metal or a magnet, or held hydrogen."}, "notes": ["The crystal is taken as perfectly ordered, and any mixing of its elements on one kind of site, as in a solid solution, would usually lower the conductivity, and greatly if their masses differ widely.", "The conductivity is a mean over directions, for the perfect lattice as it is at 0 K, whether or not that survives to this temperature.", "The forces are those of the ferromagnetic state that was calculated, at 0 K. Heat that the spins carry is left out, and so is their scattering of phonons. That scattering would lower the lattice's part, above all where the spins are disordered. In our test at 300 K, MnF₂, MnO and MnTe, and NiO and Fe₂O₃ with a U, came out at 0.7 to 1.4 times their measured conductivities, but Cr₂O₃ at 3.4 times.", "The strongest bonds set the cubic forces' share, which says little of a loosely held atom.", "The carriers' medians are weighted by the heat that each mode carries, and that of the free path needn't be the product of the other two. These medians follow whichever modes still carry the heat, so more scattering can raise them.", "The carriers' speed along a direction is only its part that way, and the figures that name no direction are of the mean.", "Branches are counted from the lowest at each wavevector.", "The phonons' mesh has 630 wavevectors, and a listed mode's share of the heat is that of all its equivalent wavevectors together. The modes nearest Γ also stand for the longer waves that the mesh misses, so their shares, and those of the lowest frequencies, depend on the mesh. The four-phonon rates are sampled at random, so the lifetime and share of a mode that is scattered mostly that way can be far off.", "Tunnelling between branches is in the conductivity, and is left out of the shares of the heat and of the medians.", "The heat capacity and the diffusivity too are the vibrations' alone.", "Wavevectors q are in the reciprocal axes of the conventional cell.", "The remaining notes are on the crystal's structure and ground state.", "r²SCAN can choose the wrong magnetic order, or give one to a crystal that really has none."], "caution": "Some of these results are doubtful; see the notes after them.", "values": {"conductivity_W_per_m_K": 2.5, "conductivity_by_axis_W_per_m_K": {"a": 1.9, "b": 4.0, "c": 1.4}, "principal_conductivities_W_per_m_K": [1.4, 2.0, 4.0], "isotopically_pure_conductivity_W_per_m_K": 2.5, "conductivity_in_100_nm_grains_W_per_m_K": 1.9, "conductivity_by_axis_within_one_100_nm_grain_W_per_m_K": {"a": 1.3, "b": 3.4, "c": 0.98}, "frequency_below_which_heat_is_carried_in_100_nm_grains_cm-1": {"50%": 79, "90%": 155}, "percent_of_heat_by_the_lowest_three_branches_in_100_nm_grains": 37, "lattice_thermal_diffusivity_mm2_per_s": 1.4, "isochoric_heat_capacity_MJ_per_m3_K": 1.76, "heat_carriers": {"median_free_path_nm": 12, "median_speed_km_per_s": 1.9, "median_lifetime_ps": 6.6, "percent_of_heat_capacity_that_carries_half_the_heat": 2.1}, "heat_carriers_along_the_best_direction": {"median_speed_km_per_s": 1.5, "median_lifetime_ps": 5.2, "percent_of_heat_capacity_that_carries_half_the_heat": 3.4}, "heat_carriers_along_the_worst_direction": {"median_speed_km_per_s": 1.3, "median_lifetime_ps": 16, "percent_of_heat_capacity_that_carries_half_the_heat": 0.25}, "frequency_below_which_heat_is_carried_cm-1": {"50%": 63, "90%": 136}, "percent_of_heat_by_frequency_cm-1": {"0 to 20": 9, "20 to 40": 31, "40 to 60": 9, "60 to 80": 12, "80 to 100": 17, "100 to 120": 9, "120 to 140": 4, "140 to 160": 2, "160 to 180": 1, "180 to 200": 1, "over 200": 5}, "percent_of_heat_by_branch": {"1": 13, "2": 18, "3": 18, "4": 5, "5": 3, "6": 5, "7 to 42": 37}, "modes_that_carry_the_most_heat": [{"branch": 3, "at": "q = (0, 0, 1/7)", "equivalent_wavevectors": 2, "frequency_cm-1": 22, "speed_km_per_s": 4.2, "lifetime_ps": 50, "percent_of_heat": 2.6}, {"branch": 3, "at": "q = (1/3, 0, 0)", "equivalent_wavevectors": 2, "frequency_cm-1": 26, "speed_km_per_s": 4.1, "lifetime_ps": 44, "percent_of_heat": 2.5}, {"branch": 2, "at": "q = (0, 1/15, 1/7)", "equivalent_wavevectors": 4, "frequency_cm-1": 21, "speed_km_per_s": 2.6, "lifetime_ps": 55, "percent_of_heat": 2.1}, {"branch": 3, "at": "q = (1/3, 0, −1/7)", "equivalent_wavevectors": 2, "frequency_cm-1": 26, "speed_km_per_s": 3.6, "lifetime_ps": 40, "percent_of_heat": 1.7}, {"branch": 3, "at": "q = (0, 1/15, 0)", "equivalent_wavevectors": 2, "frequency_cm-1": 28, "speed_km_per_s": 4.6, "lifetime_ps": 22, "percent_of_heat": 1.7}, {"branch": 2, "at": "q = (1/3, 1/15, 0)", "equivalent_wavevectors": 4, "frequency_cm-1": 22, "speed_km_per_s": 2.5, "lifetime_ps": 39, "percent_of_heat": 1.5}, {"branch": 1, "at": "q = (1/3, 0, −1/7)", "equivalent_wavevectors": 2, "frequency_cm-1": 15, "speed_km_per_s": 2.0, "lifetime_ps": 90, "percent_of_heat": 1.2}, {"branch": 2, "at": "q = (1/3, 0, 0)", "equivalent_wavevectors": 2, "frequency_cm-1": 16, "speed_km_per_s": 2.7, "lifetime_ps": 51, "percent_of_heat": 1.2}], "heat_capacity_weighted_anharmonic_linewidth_percent_of_frequency": 1.7, "cubic_forces_at_classical_thermal_displacements_percent_of_harmonic": 17, "four_phonon_percent_of_heat_carrying_phonons_scattering": 16, "tunnelling_percent_of_conductivity": 7}, "structure": {"cell": {"a": 18.975, "b": 3.683, "c": 9.157, "beta": 105.06}, "sites": [["Rb", "2a", 0, 0, 0], ["Cr", "2d", 0, 0.5, 0.5], ["Cr", "4i", 0.1586, 0, 0.4777], ["Cr", "4i", 0.2046, 0, 0.8343], ["Se", "4i", 0.0758, 0, 0.6517], ["Se", "4i", 0.2614, 0, 0.3431], ["Se", "4i", 0.3291, 0, 0.0115], ["Se", "4i", 0.4143, 0, 0.6719]], "relaxed_in": "r²SCAN", "starting_structure": "a calculated one from the Materials Project"}, "ground_state": {"method": "r²SCAN", "program": "dft", "energy_above_hull_meV_per_atom": 0, "magnetic_order": "ferromagnetic"}, "notes_on_the_results": {"notes": ["The force constants were fitted to the forces in 100 randomly displaced supercells, without the long-range forces of Born charges, which couldn't be calculated.", "The direction of the lowest principal value lies 13° from c.", "The conductivity would be 26% higher without four-phonon scattering, and unchanged in the relaxation-time approximation.", "Our own correction for the longest sound waves, which phono3py's mesh samples poorly, gives 10% of the conductivity.", "The grains' walls are taken to scatter every phonon. The conductivity in grains includes 0.17 W/(m K) of tunnelling, which was calculated again with the walls' scattering added to the modes' widths. The values by axis within one grain include tunnelling.", "Tunnelling isn't calculated again for the mean values without four-phonon scattering and with one isotope of each element, but is held at 0.16 W/(m K).", "By the fitted force constants, the lowest optical mode at Γ is 44 cm⁻¹, moving the atoms mostly along a, with 87% of its kinetic energy on Rb; and the lowest mode of the waves that double the cell, at q = (1/2, 1/2, 0), is 27 cm⁻¹, moving the atoms mostly along a, with 100% of its kinetic energy on Rb. Under 40 cm⁻¹ the fit can be off by tens of cm⁻¹, and can hide a weak instability. A mode can be low because its atoms are heavy, so these shares needn't show which atom is held most loosely.", "A separate calculation of its harmonic spectrum, by frozen waves, found no imaginary mode at its own wavevectors.", "The remaining notes are on the crystal's structure and ground state.", "The gap depends on the magnetic order: on the k-points of the final runs in r²SCAN, an order with opposed spins at +2.3 meV per Cr has a gap about 0.4 eV wider than the given order's.", "Without a U, the gap in r²SCAN of a compound with moments on an open d shell can be several times too narrow."]}, "run_times": {"this_property": ["Drawing of randomly displaced supercells: 2 s on 4 vCPUs (AMD EPYC).", "r²SCAN single point, 104 runs (spin-polarised): from 21 s (42 atoms, 2×2×2 k-mesh) to 2.6 min (70 atoms, 18 k-points) on 16 vCPUs (AMD EPYC), summing to 81 min.", "PBEsol+U single point, 12 runs (14 atoms, spin-polarised): from 11 s (25 k-points, light settings) to 40 s (36 k-points) on 4 vCPUs (AMD EPYC), summing to 4.6 min.", "PBEsol+U single point (14 atoms, 360 k-points, spin-polarised): 32 s on 16 vCPUs (AMD EPYC).", "PBEsol+U search for the lowest filling of the orbitals, 2 runs (14 atoms, 10 k-points, spin-polarised, light settings): 13 to 18 s each on 4 vCPUs (AMD EPYC).", "PBEsol+U relaxation, 2 runs (14 atoms, spin-polarised): 17 s (144 k-points, 2 steps) and 22 s (80 k-points, 5 steps) on 16 vCPUs (AMD EPYC).", "PBEsol+U single point with band energies, 4 runs (14 atoms, 360 k-points, spin-polarised): from 33 s (bands at 11 k-points) to 54 s (bands at 228 k-points) on 16 vCPUs (AMD EPYC), summing to 2.7 min.", "phono3py and FourPhonon, phonon Boltzmann transport with three-phonon scattering and randomly sampled four-phonon processes, after a fit of force constants to given forces (14 atoms, 630 three-phonon q-points): 8.0 min on 16 vCPUs (AMD EPYC).", "Together these used 25 vCPU-hours."]}}